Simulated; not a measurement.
{"formula": "La5Sc4", "space_group": "I4/mmm", "property": "magnetic ground state among collinear orders", "method": {"name": "r²SCAN", "program": "dft", "known_error": "On metals with no moment on V to Ni or in an f shell in our tests, it told rightly whether a magnet has a net moment or is an antiferromagnet in 4 of 7, gave moments to 7 of 18 that have no magnetic order, and made weak magnets' moments several times too large. Its competing phases and elements may have used any of our builds. Put on one zero, their energies agreed within 0.13 meV per atom in nine of ten, but about one magnetic run in fifty ended in another state."}, "notes": ["The moments are spins alone, and a site's is that within a sphere whose radius is about 0.4 of its atom's shortest bond.", "A label such as La1 counts that element's sites, in the structure's order.", "The polarisation is averaged over about 0.1 eV.", "r²SCAN can give a metal moments that are too large, or that the real one lacks, and can choose the wrong order."], "caution": "Some of these results are doubtful; see the notes after them.", "values": {"magnetic_order": "ferrimagnetic", "kind_of_order_is_decided_in_this_method": true, "net_moment_μB_per_formula_unit": 3.02, "magnetisation_T": 0.12, "site_moments_μB": {"La1": -0.26, "La2": 0.12, "Sc": 0.41}, "spin_polarisation_at_fermi_level_percent": 6, "list_of_orders": [{"order": "the ground state's order (spins opposed in all of the La1–Sc pairs at 3.77 Å, none of the Sc–Sc pairs at 4.97 Å and none at 5.33 Å)", "energy_meV_per_magnetic_atom": 0}, {"order": "spins opposed in none of the Sc–Sc pairs at 4.97 Å and all at 5.33 Å (no moment on La)", "energy_meV_per_magnetic_atom": 11.3}, {"order": "spins opposed in all of the Sc–Sc pairs at 4.97 Å (no moment on La and 0.4 μB on only half of the Sc)", "energy_meV_per_magnetic_atom": 16.0}]}, "structure": {"cell": {"a": 10.755, "c": 4.967}, "sites": [["La", "2a", 0, 0, 0], ["La", "8h", 0.332, 0.332, 0], ["Sc", "8i", 0.3507, 0, 0]], "relaxed_in": "r²SCAN", "starting_structure": "a calculated one from the Alexandria database"}, "ground_state": {"method": "r²SCAN", "program": "dft", "energy_above_hull_meV_per_atom": 84}, "notes_on_the_results": {"notes": ["By their coarse meshes of k-points, the list's energies can be several meV off.", "Spins are parallel out to 3.37 Å, and opposed in all of the La1–Sc pairs at 3.77 Å and in none of the La1–La1 pairs at 4.97 Å.", "This is the lowest state found from 13 collinear starts. The list's distances and energies, per magnetic atom, are from rougher runs with fewer k-points, on the structure relaxed from parallel spins. Some spins of a parallel start turned over by themselves, so there is no relaxed parallel state to compare with. The list leaves out the state without moments, which lies at +26. The atoms that count as magnetic here are 1/5 of the La and all of the Sc."]}}